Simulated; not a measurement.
{"property": "binding energies and charge levels of a defect pair", "host": "germanium", "formula": "Ge", "space_group": "Fd-3m", "defect": "an interstitial F next to an interstitial H", "symbol": "F_i–H_i", "method": "The defects' values and the gaps are calculated by DFT, and not measured. The main ones are the hybrid HSE06's, with r²SCAN's beside them where those were obtained. The program is the DFT code, a plane-wave PAW code, at 420 eV, with one mean-value k-point in each supercell. In every functional the cell is held at r²SCAN's lattice, and the host's sites and the distances between them are r²SCAN's. At each charge r²SCAN relaxed many starts in the small cell (sites, bonds made or broken, spins and random moves), and the best of those in the main cell. HSE06 then relaxed the best few at the charges that might be stable, with further starts where a carrier might settle on one atom. In the main cell the lowest states' energies add r²SCAN's change from that k-point to a 2×2×2 mesh. Charged cells have Kumagai and Oba's correction (Phys. Rev. B 89, 195205), by our own code, with the static permittivity. Band edges are the perfect crystal's in the same functional, a hybrid's from a coarse mesh plus r²SCAN's change to a fine one, and they aren't shifted to the measured gap. As a check of the size, r²SCAN's lowest structures were relaxed again in the large cell. There is no spin–orbit coupling, dispersion term or vibrational energy. Each run's spin is collinear and fixed. Open shells with no net spin were tried only on dangling bonds in a covalent crystal, or where some moments had turned over by themselves. Holes on separate anions were mostly tried only with parallel spins, so their net spin is undecided.", "known_error": "Against 60 measured levels of pairs, most of them in Si and none a deep one in an oxide, this method's HSE06 missed by 0.09 eV on average and by at most 0.42, so close levels or spins may be in the wrong order, and 14 of the 60 came out metastable or at or beyond a band's edge. Against 18 measured binding energies HSE06 missed by 0.21 eV on average and by at most 0.74, nearly always binding too strongly. Other functionals' values weren't checked against measurements. Levels in wide-gap oxides and nitrides are probably less sure, since they move with the share of exact exchange. The large cell moved about 95% of r²SCAN's levels and bindings by 0.09 eV or less, though it tends to move a layered host's further. Searching 61 defects again, with three times the random moves, found a lower state in HSE06 for 5 of them, by 0.2 to 0.5 eV, and at 7 of 183 stable charges.", "definitions": "The two parts are nearest neighbours of their kinds of site, and an interstitial lies beside its partner or on an atom beside it. A binding energy is the separate parts' energy less the pair's, so it's positive where they attract. At a fixed charge the parts share it in the cheapest way that their counted states allow, which may leave a hole (h⁺) or an electron (e⁻) to the crystal. At a given Fermi level each has its own stable charge, and electrons come and go at that level. A neutral defect is the lowest of its neutral state and its charged ones with their carriers given to the crystal, at the band's edge or self-trapped. Each charge has the lowest sites, shape and spin that were found for it, so a level may join states on unlike sites. Levels are thermodynamic. Stable charges, structures and unlabelled values are HSE06's. A level at or just beyond an edge is of a localised state, and may lie inside the real gap, above all where HSE06's is too narrow. Another functional's values are for the same charges, from its own valence band, and may lie outside its own gap. They're left out where no such state was obtained in it, or its lowest isn't counted. A state isn't counted if a carrier has over 30% of its weight spread on the far half of the atoms, so shallow, hydrogen-like levels are missing, and such a donor or acceptor shows as charged across the gap. Nor is one in which the host breaks down at an extreme charge, by joining its anions with more holes than the parts bring or by further atoms leaving their sites, though most that have a milder charge's shape do count, as do most pairs with v_O at +2. Such states weren't searched in full. A state's energy is its cell's less the perfect cell's, with its electrons exchanged at the valence band's top and no reservoir for its atoms. Its nearest atoms are in Å from its middle. An atom's moment is the spin in its share of the cell, which can be a neighbour's dangling bond's. A small v is a vacancy.", "notes_with_values_in_HSE06_unless_they_name_another_method": [], "band_gap_eV": {"HSE06": 0.75, "r2SCAN": 0.35}, "binding_energies": {"at_fixed_charge": [{"reaction": "F_i(-1) + H_i(+1) → F_i–H_i(0)", "binding_eV": {"HSE06": 0.87, "r2SCAN": 0.84, "r2SCAN_in_the_large_cell": 0.84}}], "by_fermi_level_in_HSE06": [{"fermi_level": "the valence band's top", "reaction": "F_i(+1) + H_i(+1) + 2 e⁻ → F_i–H_i(0)", "binding_eV": {"HSE06": 0.63}}, {"fermi_level": "mid-gap", "reaction": "F_i(-1) + H_i(+1) → F_i–H_i(0)", "binding_eV": {"HSE06": 0.87}}, {"fermi_level": "the conduction band's bottom", "reaction": "F_i(-1) + H_i(-1) → F_i–H_i(0) + 2 e⁻", "binding_eV": {"HSE06": 0.27}}], "between_neutral_defects_in_HSE06": {"binding_eV": {"HSE06": 1.54}, "with_their_carriers_in_the_crystal": ["F_i(-1)"]}}, "stable_charges_in_HSE06": [0], "charge_transition_levels": [], "parts_alone": {"F_i": {"stable_charges_in_HSE06": [1, -1], "charge_transition_levels": [{"transition": "(+1/-1)", "above_valence_band_eV": {"HSE06": 0.12, "r2SCAN": -0.09, "r2SCAN_in_the_large_cell": -0.08}, "below_conduction_band_in_HSE06_eV": 0.63}]}, "H_i": {"stable_charges_in_HSE06": [1, -1], "charge_transition_levels": [{"transition": "(+1/-1)", "above_valence_band_eV": {"HSE06": 0.45, "r2SCAN": 0.28, "r2SCAN_in_the_large_cell": 0.29}, "below_conduction_band_in_HSE06_eV": 0.3}], "levels_of_metastable_charges_between": [{"transition": "(+1/0)", "above_valence_band_eV": {"HSE06": 0.67}, "below_conduction_band_in_HSE06_eV": 0.08}, {"transition": "(0/-1)", "above_valence_band_eV": {"HSE06": 0.23}, "below_conduction_band_in_HSE06_eV": 0.52}]}}, "states": [{"method": "HSE06, with r²SCAN's change to the finer mesh in its energy", "charge": 2, "stable_for_fermi_levels_eV": null, "net_spin_μB": 0, "structure": "One F lies between the sites, with 2 Ge at 1.91 to 1.92 Å. One H lies between the sites, with 2 Ge at 1.67 to 1.68 Å. Those two atoms are 2.87 Å apart. Of the host's other atoms, these have drawn apart: Ge–Ge from 2.46 to 3.69 Å and Ge–Ge from 2.46 to 3.29 Å.", "energy_eV": {"HSE06": -821.429}, "of_which_Kumagai_Oba_correction_eV": 0.317}, {"method": "HSE06, with r²SCAN's change to the finer mesh in its energy", "charge": 0, "stable_for_fermi_levels_eV": [0.0, 0.75], "net_spin_μB": 0, "structure": "One H lies between the sites, with 2 Ge at 1.56 to 1.86 Å. One F lies between the sites, with 1 Ge at 1.88 Å. Those two atoms are 3.73 Å apart. Of the host's other atoms, these have drawn apart: Ge–Ge from 2.46 to 3.42 Å.", "energy_eV": {"HSE06": -822.216}, "of_which_Kumagai_Oba_correction_eV": 0, "nearest_atoms": ["H 1.08 -1.08 -1.07", "F -1.08 1.08 1.07", "Ge 1.98 -1.97 -1.98", "Ge 0.01 0.00 -0.01", "Ge -2.54 -0.35 2.54", "Ge -2.54 2.55 -0.37", "Ge 0.37 2.55 2.54", "Ge -3.94 1.08 1.07", "Ge -1.07 1.08 3.93", "Ge -1.07 3.94 1.07", "Ge -1.14 -1.84 1.13", "Ge 1.85 1.15 1.13", "Ge -1.14 1.15 -1.85", "Ge 3.26 -3.25 -0.35", "Ge 0.35 -3.25 -3.26", "Ge 3.26 -0.33 -3.26"], "next_state_found": {"method": "HSE06, with r²SCAN's change to the finer mesh in its energy", "higher_by_eV": {"HSE06": 0.25}, "net_spin_μB": 0, "structure": "One F lies between the sites, with 1 Ge at 1.96 Å and 1 H at 2.30 Å. One H lies between the sites, with 2 Ge at 1.63 to 1.76 Å. Those two atoms are 2.30 Å apart."}}, {"method": "HSE06, with r²SCAN's change to the finer mesh in its energy", "charge": -2, "stable_for_fermi_levels_eV": null, "net_spin_μB": 0, "structure": "One H lies between the sites, with 1 Ge at 1.65 Å. One F lies between the sites, with 10 Ge at 2.37 to 2.90 Å and 1 H at 2.69 Å. Those two atoms are 2.69 Å apart.", "energy_eV": {"HSE06": -820.334}, "of_which_Kumagai_Oba_correction_eV": 0.225}], "search": {"charges_tried": [-4, -3, -2, -1, 0, 1, 2], "r2SCAN_relaxations_in_the_small_cell": 402, "r2SCAN_relaxations_in_the_main_cell": 38, "HSE06_relaxations": 10}, "host_crystal": {"lattice": "relaxed in r²SCAN", "primitive_cell_Å": ["0.0000 2.8377 -2.8377", "-2.8373 -2.8377 0.0000", "0.0000 2.8377 2.8377"], "atoms_Å": ["Ge -2.1280 0.7094 -2.1283", "Ge -0.7093 2.1283 2.1283"], "static_permittivity_in_r2SCAN_xx_yy_zz": [17.6, 17.6, 17.6], "supercells": {"small": {"atoms": 64, "nearest_image_Å": 11.3}, "main": {"atoms": 216, "nearest_image_Å": 17.0, "matrix": [[3, 6, 3], [3, 0, 3], [3, 0, -3]], "k_point": [0.23, -0.23, -0.25]}, "large": {"atoms": 440, "nearest_image_Å": 23.7}}}, "run_times": ["search of many r²SCAN relaxations, four at a time, in the small cell, 11 runs (65 to 66 atoms): 948 to 3,152 s each on 16 vCPUs (AMD EPYC).", "r²SCAN relaxation, in the main cell: 79 s on 32 vCPUs (AMD EPYC).", "r²SCAN relaxation, in the main cell, 38 runs: 6 to 15 s each on one H100.", "HSE06 band edges, in the primitive cell (2 atoms): 10 s on 32 vCPUs (AMD EPYC).", "r²SCAN band edges, in the primitive cell, 2 runs (2 atoms): 6 to 20 s each on 32 vCPUs (AMD EPYC).", "HSE06 relaxation, in the main cell, 11 runs: 16 to 22 s each on one H100.", "r²SCAN single point, in the main cell on 2×2×2 k-points: 239 s on 32 vCPUs (AMD EPYC).", "r²SCAN single point, in the main cell on 2×2×2 k-points, 22 runs: 10 to 22 s each on one H100.", "r²SCAN single point, in the main cell, 7 runs: 5 s each on one H100.", "r²SCAN relaxation, in the large cell, 2 runs: 14 to 19 s each on one H100."]}